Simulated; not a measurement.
{"formula": "Na2FeH2F8", "space_group": "C2/m", "property": "effective masses", "method": {"name": "r²SCAN+U without spin–orbit coupling or phonons, as the bare bands' conductivity masses, averaged over each edge's carriers at 300 K", "program": "The DFT code and BoltzTraP2 26.3.1"}, "notes": ["A carrier's mass is the harmonic mean over directions.", "The distance to the next band is the least at one k-point, among the states within 0.1 eV of the edge.", "A density-of-states mass is that of one band with both spins which would hold as many carriers.", "The moments are held in their order, which a real crystal may have lost at 300 K. Another order, even of nearly the same energy, can halve or double a heavy mass.", "Values are capped at 50 mₑ. A heavier mass is only rough, and the interpolation's noise can make it far too light.", "These masses can depend strongly on the U, and with the same U two codes differed by a quarter in one of our tests. Real carriers in such a crystal may hop as small polarons, which are left out.", "Coordinates of k are in the reciprocal axes of the conventional cell.", "The remaining notes are on the crystal's structure and ground state.", "In our tests on five chlorides and bromides, the gap in r²SCAN with a U was up to 1.5 eV too narrow. We have tested no fluoride, whose gap may be several eV too narrow.", "r²SCAN+U can choose the wrong magnetic order, or give one to a crystal that really has none."], "caution": "Some of these results are doubtful; see the notes after them.", "structure": {"cell": {"a": 7.413, "b": 7.777, "c": 5.422, "beta": 115.45}, "sites": [["Na", "4g", 0, 0.2604, 0], ["Fe", "2c", 0, 0, 0.5], ["H", "4i", 0.3414, 0, 0.2691], ["F", "4i", 0.1467, 0, 0.2708], ["F", "4i", 0.457, 0, 0.2273], ["F", "8j", 0.158, 0.1624, 0.7199]], "relaxed_in": "r²SCAN+U (U = 2.5 eV on Fe)", "starting_structure": "a calculated one, made by putting other elements into a structure from the Materials Project or the Crystallography Open Database and relaxing it with the learned potential PET-OMat"}, "values": {"electron_mass_mₑ": 8.6, "electron_masses_by_direction_mₑ": {"at 17° from the normal to the ab plane": 4.1, "along b": 9.8, "at 17° from a": "over 50"}, "electron_density_of_states_mass_mₑ": 8.9, "effective_density_of_conduction_states_at_300_K_per_cm3": 6.6e+20, "conduction_bottom_at": "zone-boundary point k = (1, 0, −0.5)", "distance_to_the_next_conduction_band_of_its_spin_eV": "over 5", "distance_to_the_conduction_bottom_of_the_other_spin_eV": 1.63, "hole_mass_mₑ": 12, "hole_masses_by_direction_mₑ": {"at 7° from the normal to the bc plane": 8.0, "along b": 12, "at 7° from c": 19}, "hole_density_of_states_mass_mₑ": 5.5, "effective_density_of_valence_states_at_300_K_per_cm3": 3.2e+20, "valence_top_at": "zone-boundary point k = (0, 0, 0.5)", "distance_to_the_next_valence_band_of_its_spin_eV": 0.88, "distance_to_the_valence_top_of_the_other_spin_eV": 0.79}, "ground_state": {"method": "r²SCAN+U", "program": "dft", "energy_above_hull_meV_per_atom": 0, "magnetic_order": "ferromagnetic", "kind_of_order_is_decided_in_this_method": false}, "notes_on_the_results": {"notes": ["Electrons, whose edge lies at the zone-boundary point k = (1, 0, −0.5): 4.07 mₑ at 17° from the normal to the ab plane, 9.81 along b and 380 at 17° from a, with a harmonic mean of 8.56. Their density-of-states mass, that of one band with both spins which would hold as many carriers as all their valleys do, is 8.87 mₑ. At the edge's own wavevector, the next band of its spin lies 10.35 eV higher. Among the states within 0.1 eV of the edge, that vertical distance falls to about 6.65 eV. The other spin's edge lies about 1.63 eV higher.", "The gap of these bands, 1.13 eV, is well under HSE06's, 2.66, but HSE06 can overstate the gaps of such compounds, so either may be the nearer.", "The remaining notes are on the crystal's structure and ground state.", "The magnetic order is undecided, since the lowest states are too close to rank with confidence.", "The gap depends on the order: in r²SCAN+U and on the same k-points, another state, with opposed spins and no net moment, has a gap that is 0.09 eV wider."], "on_the_method": {"known_error": "We have no test on magnets or on bands as narrow as its electrons' and holes', whose masses depend strongly on the functional and the U, and whose real carriers often hop as small polarons."}}, "run_times": {"this_property": ["r²SCAN+U single point with band energies, 4 runs (13 atoms, 288 k-points, spin-polarised): from 12 s (bands at 109 k-points) to 25 s (bands at 320 k-points) on 16 vCPUs (AMD EPYC), summing to 80 s.", "BoltzTraP2, band interpolation and Boltzmann transport (13 atoms, 2 bands, 372 irreducible k-points): 2 s on 4 vCPUs (AMD EPYC).", "Together these used 21 vCPU-minutes."]}}